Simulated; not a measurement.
{"formula": "CeBi2Cu2O4S2", "space_group": "I4/mmm", "property": "band gap", "method": {"name": "HSE06, without phonons or spin–orbit coupling", "program": "dft", "known_error": "In our three tests on gaps that end in an empty f level, HSE06 without spin–orbit coupling lay 0 to 1.1 eV above the measured optical gap."}, "notes": ["Spin–orbit coupling, which is left out, may narrow or close this gap.", "In our tests on 266 insulators with bismuth, it took 0.45 eV off the gap in the median, and up to 1.7.", "HSE06's band edges were sought on its k-mesh, at points where the ground state's bands lie at or near their edges, and where its own levels pointed to a narrower gap. So a place that symmetry doesn't fix is usually taken from those bands, and is only rough.", "HSE06 with spin–orbit coupling isn't set up here for magnets.", "Coordinates of k are in the reciprocal axes of the conventional cell.", "The remaining notes are on the crystal's structure and ground state.", "r²SCAN leaves the 4f electron of trivalent Ce at the Fermi level, which can make an insulator a metal. A partly filled 4f shell has several states in r²SCAN, and a calculation can end in one that is up to 0.1 eV per atom above the lowest. r²SCAN binds monovalent Cu in oxides too weakly against divalent Cu and the metal, by about 0.1 eV for each Cu atom in our test against measurement. So it makes Cu₂O unstable against CuO and Cu, though the real one is stable.", "Without a U, r²SCAN can turn an insulating oxide or halide with moments into a metal."], "caution": "Some of these results are doubtful; see the notes after them.", "values": {"band_gap_eV": 0.41, "gap_type": "indirect", "valence_top_at": "near k = (0.21, 0.09, 1)", "conduction_bottom_at": "zone-boundary point k = (0.5, 0, 0.5)", "least_direct_gap_eV": 0.54, "least_direct_gap_at": "Γ", "band_gap_with_spin_orbit_eV": null}, "structure": {"cell": {"a": 3.872, "c": 22.933}, "sites": [["Ce", "2a", 0, 0, 0], ["Bi", "4e", 0, 0, 0.3864], ["Cu", "4d", 0, 0.5, 0.25], ["O", "8g", 0, 0.5, 0.0606], ["S", "4e", 0, 0, 0.1896]], "relaxed_in": "r²SCAN", "starting_structure": "a calculated one from the Alexandria database"}, "ground_state": {"method": "r²SCAN", "program": "dft", "energy_above_hull_meV_per_atom": 10, "band_gap_eV": 0.0, "band_gap_with_spin_orbit_eV": 0.0, "magnetic_order": "ferrimagnetic", "kind_of_order_is_decided_in_this_method": false}, "notes_on_the_results": {"notes": ["HSE06 loses the moments that r²SCAN has, so its result is for a state without any.", "The remaining notes are on the crystal's structure and ground state.", "The magnetic order is undecided, since the lowest states are too close to rank with confidence. DFT often gives a metal weak moments that the real one lacks, so this one's may not be real."]}, "run_times": {"this_property": ["HSE06 single point with band energies, 2 runs (11 atoms, 100 k-points, spin-polarised): 5.1 min (bands at 5 k-points) and 8.2 min (bands at 10 k-points) on 16 vCPUs (Intel Xeon).", "PBEsol+U single point (11 atoms, 20 k-points, spin-polarised): 19 s on 4 vCPUs (Intel Xeon).", "HSE06 single point (11 atoms, 100 k-points, spin-polarised): 2.2 min on 16 vCPUs (AMD EPYC).", "Together these used 4.2 vCPU-hours."]}}